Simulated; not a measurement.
{"formula": "KLiN2H4S2O6", "space_group": "P2_1", "property": "Pockels effect", "method": {"name": "r²SCAN perturbation theory for χ⁽²⁾, the Raman tensors, the Born charges and the vibrations at Γ, in a clamped cell at 0 K and at low optical frequency", "program": "The DFT code, with our own scripts for combining those by Veithen, Gonze and Ghosez's formula", "known_error": "In our tests on ten bulk crystals with gaps over 1.5 eV in r²SCAN, a main entry was typically 16% from the measured one and 0.6 to 1.3 times it, but three or four times off against films of AlN and GaN, and other entries were rougher."}, "notes": ["r is in Voigt's notation, with x along a, y along b and z normal to both. Symmetry gives the entries that aren't listed, and all change sign in the inverted crystal.", "Each largest value is over all polarisations of the light and directions of the field. The field's sense, which isn't given, is the one that makes r positive, and its parts' signs follow that.", "A field E changes the refractive index n by −n³rE/2.", "The groups that contain hydrogen are held in one orientation here. In a real crystal such groups often turn or are disordered, which can average their share of the effect away.", "The electrons' and the ions' parts are given for the six largest entries only.", "The remaining notes are on the crystal's structure and ground state.", "The gap in r²SCAN is typically 20 to 30% too narrow, by our tests."], "values": {"largest_r_pm_per_V": 0.99, "largest_n3r_pm_per_V": 3.34, "largest_n3r_over_the_permittivity_along_the_field_pm_per_V": 0.7, "of_the_largest_r": {"light_polarised": "along b", "field": "along b", "electrons_part_pm_per_V": 0.12, "ions_part_pm_per_V": 0.87, "clamped_permittivity_along_the_field": 4.8, "vibrations_that_give_most": [{"frequency_cm-1": 83, "part_pm_per_V": 0.39, "kinetic_energy": "44% on K and 38% on O"}, {"frequency_cm-1": 433, "part_pm_per_V": 0.26, "kinetic_energy": "38% on Li, 36% on O and 18% on N"}]}, "r_pm_per_V": {"r22": -0.99, "r12": 0.61, "r52": 0.47, "r43": -0.4, "r63": 0.37, "r61": 0.36, "r41": 0.17, "r32": 0.1}, "electrons_parts_pm_per_V": {"r22": -0.12, "r12": 0.12, "r52": 0.13, "r43": -0.07, "r63": 0.13, "r61": 0.12}, "ions_parts_pm_per_V": {"r22": -0.87, "r12": 0.49, "r52": 0.34, "r43": -0.33, "r63": 0.24, "r61": 0.25}, "refractive_indices_for_light_polarised": {"at θ = 3° from z and φ = 180° from x": 1.495, "along b": 1.498, "at θ = 87° from z and φ = 0° from x": 1.502}}, "structure": {"cell": {"a": 5.18, "b": 8.461, "c": 8.836, "beta": 105.15}, "sites": [["K", "2a", 0.2039, 0, 0.0379], ["Li", "2a", 0.0979, 0.6892, 0.6581], ["N", "2a", 0.4128, 0.3092, 0.7375], ["N", "2a", 0.4462, 0.4518, 0.4266], ["H", "2a", 0.3268, 0.5476, 0.4291], ["H", "2a", 0.3569, 0.9827, 0.5408], ["H", "2a", 0.46, 0.3397, 0.6356], ["H", "2a", 0.4897, 0.2011, 0.7771], ["S", "2a", 0.0857, 0.308, 0.7055], ["S", "2a", 0.3608, 0.3701, 0.25], ["O", "2a", 0.0022, 0.4734, 0.6789], ["O", "2a", 0.0339, 0.7116, 0.4337], ["O", "2a", 0.0334, 0.243, 0.8465], ["O", "2a", 0.0777, 0.3307, 0.2264], ["O", "2a", 0.4033, 0.4822, 0.1333], ["O", "2a", 0.4727, 0.7288, 0.738]], "relaxed_in": "r²SCAN", "starting_structure": "a measured one from the Crystallography Open Database"}, "ground_state": {"method": "r²SCAN", "program": "dft", "energy_above_hull_meV_per_atom": 74, "magnetic_order": "none"}, "notes_on_the_results": {"notes": ["The electrons' response keeps r²SCAN's own gap, which is about 6.2 eV on its k-mesh, though a mesh can miss the band edges. The cell is clamped, as above its acoustic resonances, so the part that a piezoelectric strain adds is left out.", "An assumed error of 0.06 eV/Å² in the force constants could change the largest r by about 0.18 pm/V.", "The product n³r is largest for about the same light and field as r.", "The ratio of n³r to the clamped permittivity along the field is largest for about the same light and field as r."]}, "run_times": {"this_property": ["r²SCAN DFPT Raman tensors and χ⁽²⁾ with their ground state (32 atoms, 12 k-points, 36-point k-mesh for the density and further k-points of its own for the field's response): 85 s on 16 vCPUs (Intel Xeon).", "r²SCAN DFPT Γ-point phonons, permittivity and Born charges with their ground state (32 atoms, 24 k-points, further k-points of its own for the field's response): 3.4 min on 16 vCPUs (Intel Xeon).", "Together these used 77 vCPU-minutes."]}}